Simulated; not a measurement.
{"formula": "Bi2O2(SeO4)", "space_group": "Ccce", "property": "electric field gradients and quadrupole couplings", "method": {"name": "r²SCAN", "program": "dft", "known_error": "In our tests on 74 crystals, 83 quadrupole couplings of various elements lay typically 10% from the measured ones, and within 25% four times in five, though small ones can be far off."}, "notes": ["The gradients are for atoms at rest. Vzz is the tensor's principal value of largest size. A coupling is the size of eQVzz/h, for the isotope's tabulated quadrupole moment Q (Stone, IAEA, INDC(NDS)-0833, 2021, and for Bi arXiv:2503.19488). A site's number counts its element's sites in the structure's order. The gradients are calculated with harder PAW data than usual, which can change the gradients at elements other than Bi by about a tenth.", "Spin–orbit coupling is left out, which can move the gradients at and beside Bi. In our tests it moved some heavy elements' by next to nothing, and Bi's in Bi₂Se₃ by over half.", "The remaining notes are on the crystal's structure and ground state.", "With spin–orbit coupling a gap in r²SCAN is usually too narrow, so it needn't be nearer the real one than the gap without."], "values": {"sites": {"Bi": {"Vzz_1e21_V_per_m2": 9.89, "asymmetry": 0.7, "Vzz_axis": "at 89° to its shortest bond (to O)", "isotope": "209Bi", "quadrupole_coupling_size_MHz": 101, "highest_NQR_line_MHz": 16.1}, "Se": {"Vzz_1e21_V_per_m2": -2.18, "asymmetry": 0.05}, "O1": {"Vzz_1e21_V_per_m2": -1.82, "asymmetry": 0.01, "isotope": "17O", "quadrupole_coupling_size_MHz": 1.13, "highest_NQR_line_MHz": 0.338}, "O2": {"Vzz_1e21_V_per_m2": 18.0, "asymmetry": 0.37, "isotope": "17O", "quadrupole_coupling_size_MHz": 11.1, "highest_NQR_line_MHz": 3.25}}}, "structure": {"origin_choice": 2, "cell": {"a": 5.727, "b": 15.22, "c": 5.746}, "sites": [["Bi", "8f", 0, 0.5788, 0.25], ["Se", "4a", 0, 0.25, 0.25], ["O", "8h", 0.25, 0, 0.0115], ["O", "16i", 0.1569, 0.1803, 0.4063]], "relaxed_in": "r²SCAN", "starting_structure": "a guess, made by putting other elements into another crystal's structure, and relaxing or resizing it with learned potentials"}, "ground_state": {"method": "r²SCAN", "program": "dft", "energy_above_hull_meV_per_atom": 8, "magnetic_order": "none"}, "notes_on_the_results": {"notes": ["By Löwdin's projections, Bi's p orbital along the axis of Vzz holds 0.50 electrons, and the two across it 0.51 each on average. These counts move charge from anions to cations, so they compare only between sites with like neighbours, and to about 0.03 electron. So small an imbalance says little about the gradient.", "The remaining notes are on the crystal's structure and ground state.", "Without spin–orbit coupling, a wide gap in r²SCAN of an oxide of Bi is typically within about 10% of the measured edge of absorption."]}, "run_times": {"this_property": ["r²SCAN single point with electric field gradients (18 atoms, 160 k-points, 800 eV cutoff): 24 s on 4 vCPUs (AMD EPYC).", "r²SCAN single point (18 atoms, 160 k-points): 13 s on 4 vCPUs (AMD EPYC).", "Together these used 2.5 vCPU-minutes."]}}